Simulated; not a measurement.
{"formula": "LaRh6Si3Sb", "space_group": "P-6m2", "property": "plasma frequency and Fermi velocity", "method": {"name": "r²SCAN", "program": "The DFT code and BoltzTraP2 26.3.1", "known_error": "In our tests on 28 metals, its plasma frequencies missed the measured ones by 13% in the median and were mostly too high, most of all in the magnets Fe and FeSn, at 1.7 and 2.6 times the measured."}, "notes": ["BoltzTraP2 interpolated the bands from 108 irreducible k-points. The sums over the Fermi surface are at 300 K, without spin–orbit coupling. The plasma frequency is Drude's, unscreened. All electrons are taken to have one mean free path λ, which isn't calculated. Correlations that make electrons heavier are left out."], "structure": {"cell": {"a": 7.204, "c": 3.863}, "sites": [["La", "1a", 0, 0, 0], ["Rh", "3j", 0.5391, 0.4609, 0], ["Rh", "3k", 0.1913, 0.8087, 0.5], ["Si", "3k", 0.797, 0.203, 0.5], ["Sb", "1c", "1/3", "2/3", 0]], "relaxed_in": "r²SCAN", "starting_structure": "a calculated one from the Open Quantum Materials Database"}, "values": {"plasma_frequency_eV": 3.34, "rms_fermi_velocity_1e5_m_per_s": 3.95, "resistivity_times_mean_free_path_1e-16_ohm_m2": 19.3, "lowest_plasma_frequency_eV": 3.04, "highest_plasma_frequency_eV": 3.87, "resistivity_times_mean_free_path_along_best_axis_1e-16_ohm_m2": 14.1, "resistivity_times_mean_free_path_along_worst_axis_1e-16_ohm_m2": 23.7}, "ground_state": {"method": "r²SCAN", "program": "dft", "energy_above_hull_meV_per_atom": 76, "magnetic_order": "none"}, "notes_on_the_results": {"notes": ["The plasma frequency is 3.04 eV in the ab plane and 3.87 along c, with a root mean square of 3.34. On their own k-mesh, these sums have 0.43 states per eV and atom at the Fermi level.", "The resistivity times λ is 23.7 × 10⁻¹⁶ Ω m² in the ab plane and 14.1 along c, with a harmonic mean of 19.3."]}, "run_times": {"this_property": ["r²SCAN single point with band energies (11 atoms, 360 k-points, bands at 56 k-points): 25 s on 4 vCPUs (AMD EPYC).", "r²SCAN single point with band energies, 2 runs (11 atoms, 360 k-points): 11 s (bands at 108 k-points) and 29 s (bands at 320 k-points) on 16 vCPUs (AMD EPYC).", "BoltzTraP2, band interpolation and Boltzmann transport, 2 runs (11 atoms, 5 bands): 3 s (56 irreducible k-points) and 4 s (108 irreducible k-points) on 4 vCPUs (Intel Xeon).", "Together these used 13 vCPU-minutes."]}}